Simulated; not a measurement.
{"formula": "(C3H5ON2)(NO3)", "space_group": "Cc", "property": "orbital make-up of the electronic states", "method": {"name": "r²SCAN+rVV10, with Löwdin's projections of the states", "program": "our DFT code", "known_error": "In our tests on 61 crystals, our DFT code and VASP agreed within 0.05 eV on a centre and 1 point on a share nine times in ten, but another choice of orbitals often changes a share by 10 to 60% of itself, and typically moves a centre by 0.1 eV, or by 0.3 for an early metal's d and 0.7 for a metal's p."}, "notes": ["Our DFT code projects the states on free atoms' orbitals, made orthogonal by Löwdin's method, and our own script averages over energy, so counts and shares are approximate.", "A shell's centre is the mean energy of the middle 80% of its filled states, over all its element's atoms, and its marks are the means around their 10% and 90% points. Its count includes its share of the bonds, so a formally empty shell has one too.", "Energies are from the valence-band top, and states are counted down to −12 eV. A shell may have gaps between its marks, so its centre is a mean and needn't be a level. Weight in a distant band can pull a mark far out, and the centre too.", "The shares of the highest filled and the lowest empty state are means over any states that are degenerate with them. Those within 0.3 eV can differ, since a flatter band nearby can outweigh that state.", "The rest of the states lies in shells that aren't named, such as most elements' outer s, or in no orbital, as between the atoms.", "The remaining notes are on the crystal's structure and ground state.", "In a crystal of molecules, the gap in r²SCAN+rVV10 was typically 35 to 45% narrower than by G₀W₀ in our tests."], "caution": "Some of these results are doubtful; see the notes after them.", "values": {"filled_shells": {"C 2p": {"electrons_per_atom": 2.7, "centre_eV": -4.9, "lower_mark_eV": -9.8, "upper_mark_eV": -0.3}, "H 1s": {"electrons_per_atom": 0.6, "centre_eV": -7.16, "lower_mark_eV": -10.7, "upper_mark_eV": -4.9}, "O 2p": {"electrons_per_atom": 4.5, "centre_eV": -3.35, "lower_mark_eV": -8.5, "upper_mark_eV": -0.5}, "N 2p": {"electrons_per_atom": 2.8, "centre_eV": -6.76, "lower_mark_eV": -10.6, "upper_mark_eV": -1.9}}, "shares_within_0.3_eV_of_the_valence_band_top_percent": {"O 2p": 62, "C 2p": 33, "N 2p": 4, "the rest": 1}, "shares_within_0.3_eV_of_the_conduction_band_bottom_percent": {"O 2p": 54, "N 2p": 38, "C 2p": 3, "the rest": 5}, "shares_of_the_highest_filled_state_percent": {"O 2p": 60, "C 2p": 33, "N 2p": 6, "the rest": 1}, "shares_of_the_lowest_empty_state_percent": {"O 2p": 48, "N 2p": 37, "C 2p": 7, "the rest": 7}}, "structure": {"cell": {"a": 3.463, "b": 17.273, "c": 8.976, "beta": 89.92}, "sites": [["C", "4a", 0, 0.0817, 0], ["C", "4a", 0.0193, 0.0949, 0.8505], ["C", "4a", 0.2573, 0.1978, 0.9684], ["H", "4a", 0.1788, 0.1529, 0.1836], ["H", "4a", 0.3676, 0.1629, 0.6374], ["H", "4a", 0.3902, 0.2533, 0.9874], ["H", "4a", 0.389, 0.4675, 0.5597], ["H", "4a", 0.4368, 0.4392, 0.2559], ["O", "4a", 0.0505, 0.4046, 0.0485], ["O", "4a", 0.0816, 0.4437, 0.8192], ["O", "4a", 0.2503, 0.2044, 0.7052], ["O", "4a", 0.271, 0.1618, 0.3735], ["N", "4a", 0.1445, 0.1459, 0.0697], ["N", "4a", 0.1809, 0.1671, 0.8356], ["N", "4a", 0.4683, 0.1037, 0.4114]], "relaxed_in": "r²SCAN+rVV10", "starting_structure": "a measured one from the Crystallography Open Database"}, "ground_state": {"method": "r²SCAN+rVV10", "program": "our DFT code", "energy_above_hull_meV_per_atom": 532, "magnetic_order": "none"}, "notes_on_the_results": {"notes": ["What a shell has below the lowest energy that is counted, as in the 2s bands of N, O and F, is left out, so its count can be short. That limit may run through a band here, so the marks and centres of H 1s and N 2p may depend on it.", "The remaining notes are on the crystal's structure and ground state.", "Its volume ends 6% smaller than in the measured structure from which it began. The calculation leaves out thermal and zero-point expansion."]}, "run_times": {"this_property": ["Our DFT code, r²SCAN+rVV10 single point with density of states (30 atoms, 192 k-points, 1,792-point k-mesh for the density of states): 1.7 min on 16 vCPUs (AMD EPYC)."]}}